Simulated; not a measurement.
{"molecule": "BH(iPr)2", "what": "The cross section and rate for the ionisation of diisopropylborane by electrons, with its polarisability, in the gas", "formula": "C6H15B", "ligands": {"iPr": "isopropyl"}, "about": "Each species is calculated as one molecule in vacuum, in its lowest form found. Molecules are chosen to fill series, and some have never been made.", "series": ["The ions of MH(iPr)2, in the gas", "The ions of BHX2, in the gas", "The ions of BH₃₋ₙ(iPr)ₙ, in the gas"], "method": {"structure": "The lowest form found of the neutral, a singlet, from starts that the learned potential OrbMol-v2 proposed. It was relaxed in ωB97X-D3(BJ), in PySCF.", "cross_section": "The binary-encounter-Bethe (BEB) model of Kim and Rudd (Phys. Rev. A 50, 3954), a formula with no fitted constant, on the binding and kinetic energies of Hartree–Fock orbitals from PySCF 2.15.1. Those are in def2-TZVP. The level with the largest share (100%) of the orbital that ωB97X-D3(BJ)'s ion lacks is moved to ωB97M-V's vertical ionisation energy, as is any that lies above that, and the others keep Hartree–Fock's energies, which are often too deep. The rates depend strongly on those levels, so they're rougher than the peak. It's the total over all the ions that a collision gives, but leaves out excitation followed by autoionisation. Orbitals of like energies are listed together.", "on_G₀W₀'s_levels": "The same sum, on ωB97X-D3(BJ)'s orbitals in that basis, with their binding energies from PySCF's G₀W₀ (density-fitted, by analytic continuation), and with no level moved. Each estimates a band of the photoelectron spectrum, without spin–orbit coupling, though beyond about 20 eV a real band often breaks up into satellites. Levels that DFT puts deeper than 40 eV only keep DFT's energies, and are marked so. A level's make-up is Löwdin's, in the free atoms' orbitals.", "dipole_and_polarisability": "ωB97M-V without its VV10 term, in PySCF, with all electrons in x2c-TZVPPall and diffuse functions. The polarisability is the electronic part alone, from the dipole in small static fields."}, "checks_against_measurements": ["On 13 measured peak cross sections of main-group molecules (etchants, CO2 and halides of Si, Ga, Ge and Sn), BEB on Hartree–Fock's levels is off by a mean of 1.54 Å² (20.6%), and it misses the limits that were set beforehand (20% in values, 50% in their differences, and 85% of those with the right sign). Its mean signed error is -9.8%, and its largest is 3.71 Å². Its differences between related molecules are 38% off, and 10 of the 11 that are clearly not zero have the right sign. On those 13, BEB on G₀W₀'s levels is off by 22.7%, and misses the limits too. On 7 more (alcohols, oxides of nitrogen and C2H2), which are too few to judge, the two are off by 12.5% and 20.6%, or 16.1% and 19.5% with a rough value for SiMe4.", "The rates, and the cross sections away from the peak, aren't checked.", "On 240 measured photoelectron bands up to 20 eV, of 50 small closed-shell molecules with no metal (matched in order), G₀W₀ is off by a mean of 0.24 eV (1.6%) and at most 1.0 eV, which passes the limit of 3% that was set beforehand. On 58 measured first bands of closed shells, many with heavy atoms, G₀W₀ is off by a mean of 0.15 eV (1.3%) and at most 0.5 eV, which passes the limit of 3% that was set beforehand. Radicals' aren't checked.", "On 16 measured polarisabilities (of hydrides, halides, three metallocenes and OsO4), ωB97M-V is off by a mean of 0.31 Å³ (3.6%), which passes the limit of 6% that was set beforehand, as do its trends. It had no case like this one, so this counts as unchecked."], "vertical_ionisation_energy_eV": {"ωB97M-V": 9.94, "PBE0-D3(BJ)": 9.59, "r²SCAN-D4": 9.34, "B2GP-PLYP-D3(BJ)": 9.85, "CCSD(T)": 10.06}, "Hartree–Fock_orbitals_[binding_eV,kinetic_eV,electrons]": [[11.1, 35.3, 2, "moved to the ionisation energy"], [11.5, 29.0, 2], [12.7, 31.0, 4], [12.9, 32.9, 2], [13.2, 31.2, 2], [14.4, 26.7, 6], [15.0, 27.3, 4], [15.8, 25.4, 2], [16.7, 24.8, 4], [18.2, 24.1, 2], [21.1, 34.9, 2], [22.3, 33.3, 2], [25.1, 34.7, 4], [28.6, 34.2, 4], [206.2, 296.6, 2], [305.1, 435.9, 12]], "BEB_cross_section_Å²": {"10 eV": 0.00742, "12 eV": 0.312, "15 eV": 1.69, "20 eV": 5.83, "30 eV": 12.1, "50 eV": 17.3, "70 eV": 18.4, "100 eV": 17.9, "200 eV": 14.1, "500 eV": 8.21, "1000 eV": 4.96}, "its_peak": {"eV": 74, "Å²": 18.4}, "BEB_rate_coefficient_for_Maxwellian_electrons_m³_per_s": {"kT = 2 eV": {"value": 2.7e-16, "with_the_methods'_highest_and_lowest_ionisation_energies": [2.6e-16, 3.2e-16]}, "kT = 3 eV": {"value": 2.6e-15, "with_the_methods'_highest_and_lowest_ionisation_energies": [2.6e-15, 2.9e-15]}, "kT = 5 eV": {"value": 2e-14, "with_the_methods'_highest_and_lowest_ionisation_energies": [2e-14, 2.1e-14]}, "kT = 10 eV": {"value": 1.2e-13, "with_the_methods'_highest_and_lowest_ionisation_energies": [1.2e-13, 1.2e-13]}}, "on_G₀W₀'s_levels": {"G₀W₀_levels_[binding_eV,kinetic_eV,electrons,make-up]": [[10.3, 36.0, 2, "61% C 2p"], [10.8, 29.4, 2, "38% H 1s, 38% C 2p"], [12.1, 32.2, 6, "65% C 2p, 32% H 1s"], [12.5, 31.8, 2, "64% C 2p, 30% H 1s"], [13.5, 27.7, 2, "43% H 1s, 41% C 2p"], [13.7, 27.2, 4, "55% C 2p, 39% H 1s"], [14.1, 28.1, 4, "68% C 2p, 26% H 1s"], [14.9, 25.9, 2, "65% C 2p, 29% H 1s"], [15.5, 25.3, 4, "67% C 2p, 24% H 1s"], [16.8, 24.4, 2, "53% C 2p, 25% H 1s"], [18.9, 35.8, 2, "34% C 2s, 32% H 1s"], [19.9, 34.0, 2, "31% C 2s, 29% C 2p"], [22.3, 35.6, 4, "48% C 2s, 34% H 1s"], [24.8, 35.0, 4, "60% C 2s, 22% H 1s"], [185.9, 296.1, 2, "99% B 1s", "DFT's"], [279.2, 435.5, 12, "99% C 1s", "DFT's"]], "BEB_cross_section_Å²": {"12 eV": 0.331, "15 eV": 2.32, "20 eV": 7.09, "30 eV": 14.0, "50 eV": 19.4, "70 eV": 20.4, "100 eV": 19.7, "200 eV": 15.4, "500 eV": 8.89, "1000 eV": 5.36}, "its_peak": {"eV": 72, "Å²": 20.4}, "BEB_rate_coefficient_for_Maxwellian_electrons_m³_per_s": {"kT = 2 eV": 3.4e-16, "kT = 3 eV": 3.3e-15, "kT = 5 eV": 2.4e-14, "kT = 10 eV": 1.4e-13}, "agreement": "Its first level, at 10.29 eV, is 4% above ωB97M-V's vertical ionisation energy. Its peak is 11% above that on Hartree–Fock's levels, and its rate at kT = 3 eV is 25% above theirs."}, "in_ωB97M-V": {"dipole_moment_D": 0.62, "mean_polarisability_Å³": 13.6}, "atoms_in_ωB97X-D3(BJ)_Å": "B 0.000 0.000 0.000; H 0.664 0.473 -0.894; C -1.663 2.017 -0.107; C -1.460 0.535 0.221; C -2.316 -0.360 -0.704; H -2.718 2.319 0.008; H -1.058 2.665 0.549; H -1.364 2.231 -1.147; H -1.784 0.339 1.260; H -3.383 -0.094 -0.624; H -2.220 -1.429 -0.451; H -2.025 -0.237 -1.761; C 1.611 -2.054 0.173; C 0.630 -1.126 0.895; C 1.339 -0.338 2.021; H 1.115 -2.622 -0.631; H 2.428 -1.475 -0.291; H 2.067 -2.782 0.865; H -0.167 -1.728 1.368; H 0.639 0.301 2.584; H 1.814 -1.027 2.740; H 2.134 0.311 1.616", "run_times": ["ωB97X-D3(BJ) relaxations of a neutral species, with its vibrations, and its single points in four functionals and with spin–orbit coupling, and its ions at that structure, its Hartree–Fock orbitals and its dipole in small fields, in PySCF (22 atoms): 584 s on 8 vCPUs (AMD EPYC).", "ωB97X-D3(BJ) single points of a neutral and its cation, with the neutral's Hartree–Fock orbitals and G0W0 levels, in PySCF (22 atoms): 75 s on 8 vCPUs (AMD EPYC)."]}